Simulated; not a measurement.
{"film": "amorphous InGaZnO₄", "defect": "one added H", "method": "Plane-wave PAW DFT in VASP 6.6.1, with the potentials In_d, Ga_d_GW, Zn, O and H, at 450 eV, in a periodic amorphous cell of about 72 metal atoms, made self-consistent at the one k-point (¼, ¼, ¼). Each run begins with a rough one in PBEsol, which in a charged cell gives a BRMIX warning, as it starts from neutral atoms. Every run is a single point at a structure that r²SCAN relaxed in our DFT code, in a cell that a learned potential had quenched. A defect's structure is a minimum from a search about one site. It needn't be the lowest there, nor its charge the stable one. The cell has one defect for about 100 O, and a uniform background cancels any charge. Its O are matched to the perfect film's by the least movement, which also names any vacant site, and a distance from the defect is from the nearest of that site and its H. r²SCAN and LAK are meta-GGAs, and HSE06 is a screened hybrid. A hyperfine coupling, as ESR or ENDOR sees it, is between the cell's one unpaired electron and a nucleus, with the atoms at rest, scalar relativity and no spin–orbit coupling. It has an isotropic (Fermi contact) part and a dipolar one, and its principal values include both. The core's polarisation is included for O, and left out for the metals. The nuclear g-factors are 5.586 for ¹H, −0.758 for ¹⁷O, 1.231 for ¹¹⁵In, 1.344 for ⁶⁹Ga and 0.350 for ⁶⁷Zn, from PySCF's table. An atom's spin is that within its own sphere, so the atoms' spins add up to less than one, and H's small sphere holds only about 37% of a neutral H atom's. The spread is the share of the atoms over which the spin lies, by the participation ratio of their spins' sizes. The pattern's standard deviation is that in field of all the ESR lines together, resolved splittings included, from the couplings of all the cell's In, Ga and H, taken as those isotopes, over all directions, at a g of 2 and in a much greater field. It isn't one line's width, and where one nucleus gives most of it, ESR may see separate lines. In, Ga and Zn count as bonded to O within 2.65, 2.35 and 2.5 Å, and to H within 2.45, 2.2 and 2.25, and H to O within 1.3.", "film's_making": "The film is modelled by 8 cubic, periodic and stoichiometric cells of 168 atoms, with no surface and no hydrogen of their own. A learned potential cooled each from a melt, at 10 K/ps from 1,900 to 700 K, at no pressure. r²SCAN relaxed the cells to zero pressure, though a cube keeps a shear stress of about 1 GPa, and aged them: it put a vacancy (neutral, and +2) or a proton at each O, or a hydride beside each metal atom, relaxed, undid that and relaxed again, and kept any form that was over 0.04 eV lower with no O–O or metal–metal bond. A wider search can still find lower ones. A sputtered or ALD film isn't made so, and its structure may differ.", "known_errors": "Such a form is almost never the stable one, and many sites have none. Of about 2,100, 99% lay over the mean of the two neighbouring charges in HSE06, and a neutral H atom by 1.7 to 3.2 eV. In eight small radicals in r²SCAN, each element's largest principal values were on average within 3% of those of PySCF with all electrons. In another, whose spin lies in a p orbital of O, r²SCAN's isotropic part there was 50% too large, and HSE06's 4%. At a Zn with spin in its d shell, the core's term that is left out can exceed the isotropic coupling. In six defects' cells in r²SCAN, four k-points moved the largest isotropic coupling by at most 3%, though in three the gap closed, so a larger cell, which wasn't tried, might not hold the electron so. LAK's and HSE06's values are at r²SCAN's structure, and would differ at their own. No second code has repeated a film.", "lab_check": "Against the largest principal values at ten nuclei, of interstitial Zn in ZnSe, H in CaF₂, muonium in MgO and the radicals ZnH, GaO and InO, HSE06's median miss was 5%, with eight within 30%, which passes our bars of 15% and three quarters. r²SCAN's was 5%, and LAK's 6%. But the only Ga and In among them, in GaO and InO, were 46 and 68% too small in HSE06, 30 and 44% in r²SCAN, and 10 and 12% in LAK. We found no measured coupling of a vacancy, or in a film.", "series": "Hyperfine couplings: added H atoms in amorphous InGaZnO₄", "cell": {"name": "cell 7, site 145", "atoms_with_no_defect": "In24 Ga24 Zn24 O96", "side_Å": 12.85, "film's_density_g/cm³": 5.84}, "charge": "0", "hydrogen_is": "H on metal", "about_this_form": ["This form is a minimum in r²SCAN, but not in HSE06. Relaxing it in HSE06 in our DFT code led to another structure, with a move of 1.8 Å and a formation energy about 2.2 eV lower, whose highest electron lies in the conduction band. All values here, HSE06's included, are at r²SCAN's structure."], "electrons": "one fewer than O²⁻, OH⁻, H⁻ and H₂ need, as with a neutral H atom or a hole on O", "spin's_spread": {"r²SCAN": 0.031, "LAK": 0.031, "HSE06": 0.025}, "atom_with_the_most_spin_in_its_sphere": {"r²SCAN": "H 168", "LAK": "H 168", "HSE06": "H 168"}, "nuclei,_which_are_any_H_and_the_atoms_with_the_most_spin_or_contact_density": [{"nucleus": "¹H of atom 168", "neighbours_(and_how_many_O_each_metal_has)": "Zn at 1.75 Å (4 O); nearest O at 2.52 and 2.56 Å", "spin_in_s,_p_and_d": {"r²SCAN": "0.268 0.001 0.000", "LAK": "0.269 0.000 0.000", "HSE06": "0.293 0.000 0.000"}, "isotropic_coupling_MHz": {"r²SCAN": 1030, "LAK": 1027, "HSE06": 1108}, "principal_values_MHz": {"r²SCAN": [1028, 1031, 1033], "LAK": [1025, 1028, 1029], "HSE06": [1105, 1108, 1111]}}, {"nucleus": "¹⁷O of atom 157", "neighbours_(and_how_many_O_each_metal_has)": "Zn at 1.89 Å (4 O), Ga at 1.97 Å (6 O), In at 2.19 Å (6 O), In at 2.34 Å (7 O)", "from_the_defect_Å": 2.52, "in_the_perfect_film": "Zn at 1.86 Å (4 O), Ga at 2.03 Å (6 O), Zn at 2.11 Å (5 O), In at 2.24 Å (6 O)", "moved_from_there_Å": 0.82, "spin_in_s,_p_and_d": {"r²SCAN": "0.004 0.100 0.000", "LAK": "0.004 0.105 0.000", "HSE06": "0.004 0.096 0.000"}, "isotropic_coupling_MHz": {"r²SCAN": -32.4, "HSE06": -29.5}, "principal_values_MHz": {"r²SCAN": [-13.1, -13.3, -70.8], "LAK": [-18.4, -18.6, -75.4], "HSE06": [-10.9, -11.1, -66.5]}}, {"nucleus": "⁶⁷Zn of atom 58", "neighbours": "O at 1.89, 1.93, 2.02 and 2.20 Å; H at 1.75 Å; nearest metal Ga at 2.96 Å", "from_the_defect_Å": 1.75, "in_the_perfect_film": "O at 1.86, 1.91, 2.02 and 2.11 Å; nearest metal Ga at 2.88 Å", "moved_from_there_Å": 0.09, "spin_in_s,_p_and_d": {"r²SCAN": "-0.014 0.017 0.088", "LAK": "-0.016 0.014 0.094", "HSE06": "-0.012 0.021 0.074"}, "isotropic_coupling_MHz": {"r²SCAN": -69.2, "LAK": -74.4, "HSE06": -59.7}, "principal_values_MHz": {"r²SCAN": [-44.9, -72.5, -90.4], "LAK": [-49.0, -77.4, -96.7], "HSE06": [-35.7, -64.4, -78.9]}}, {"nucleus": "¹⁷O of atom 108", "neighbours_(and_how_many_O_each_metal_has)": "Zn at 1.93 Å (4 O), Zn at 1.93 Å (4 O), Ga at 1.97 Å (5 O), In at 2.34 Å (6 O)", "from_the_defect_Å": 2.74, "in_the_perfect_film": "Zn at 1.91 Å (4 O), Zn at 1.92 Å (4 O), Ga at 1.96 Å (5 O), In at 2.35 Å (6 O)", "moved_from_there_Å": 0.03, "spin_in_s,_p_and_d": {"r²SCAN": "0.002 0.043 0.000", "LAK": "0.002 0.044 0.000", "HSE06": "0.002 0.039 0.000"}, "isotropic_coupling_MHz": {"r²SCAN": -14.3, "LAK": -16.4, "HSE06": -13.3}, "principal_values_MHz": {"r²SCAN": [-5.7, -5.8, -31.4], "LAK": [-8.0, -8.1, -33.0], "HSE06": [-5.4, -5.5, -29.0]}}, {"nucleus": "⁶⁷Zn of atom 52", "neighbours": "O at 1.98, 2.03, 2.07, 2.13 and 2.25 Å; nearest metal Ga at 3.02 Å", "from_the_defect_Å": 2.31, "in_the_perfect_film": "O at 1.97, 2.00, 2.08, 2.11 and 2.20 Å; nearest metal Ga at 2.99 Å", "moved_from_there_Å": 0.59, "spin_in_s,_p_and_d": {"r²SCAN": "-0.003 0.000 0.012", "LAK": "-0.003 0.000 0.012", "HSE06": "-0.003 0.000 0.009"}, "isotropic_coupling_MHz": {"r²SCAN": -13.6, "LAK": -12.7, "HSE06": -12.6}, "principal_values_MHz": {"r²SCAN": [-10.1, -14.9, -15.8], "LAK": [-9.2, -14.0, -14.9], "HSE06": [-9.5, -13.8, -14.5]}}, {"nucleus": "¹¹⁵In of atom 16", "neighbours": "O at 2.16, 2.17, 2.18, 2.19, 2.21 and 2.21 Å; nearest metal Ga at 2.96 Å", "from_the_defect_Å": 3.85, "in_the_perfect_film": "O at 2.15, 2.16, 2.18, 2.18, 2.22 and 2.24 Å; nearest metal Ga at 2.94 Å", "moved_from_there_Å": 0.07, "spin_in_s,_p_and_d": {"r²SCAN": "-0.001 -0.001 0.000", "LAK": "-0.001 -0.001 0.000", "HSE06": "-0.001 -0.001 0.000"}, "isotropic_coupling_MHz": {"r²SCAN": -15.9, "LAK": -19.3, "HSE06": -15.2}, "principal_values_MHz": {"r²SCAN": [-15.4, -16.0, -16.3], "LAK": [-18.7, -19.3, -19.8], "HSE06": [-14.8, -15.3, -15.5]}}, {"nucleus": "¹¹⁵In of atom 11", "neighbours": "O at 2.06, 2.07, 2.12, 2.17, 2.34 and 2.55 Å; nearest metal Ga at 2.89 Å", "from_the_defect_Å": 3.3, "in_the_perfect_film": "O at 2.06, 2.07, 2.13, 2.18, 2.35 and 2.50 Å; nearest metal Ga at 2.89 Å", "moved_from_there_Å": 0.04, "spin_in_s,_p_and_d": {"r²SCAN": "-0.001 -0.001 0.000", "LAK": "-0.001 -0.001 0.000", "HSE06": "-0.001 -0.001 0.000"}, "isotropic_coupling_MHz": {"r²SCAN": -15.5, "LAK": -17.7, "HSE06": -16.1}, "principal_values_MHz": {"r²SCAN": [-15.1, -15.5, -15.8], "LAK": [-17.2, -17.8, -18.1], "HSE06": [-15.7, -16.2, -16.4]}}], "ESR_pattern's_standard_deviation_mT": {"whole": {"r²SCAN": 18.7, "LAK": 18.7, "HSE06": 20.1}, "without_the_nucleus_that_adds_most": {"r²SCAN": 3.3, "LAK": 3.7, "HSE06": 3.4}}, "run_times": ["r²SCAN single point with spin, and hyperfine couplings, in VASP (169 atoms): 2,283 s on 16 vCPUs (AMD EPYC).", "LAK single point with spin, and hyperfine couplings, in VASP (169 atoms): 2,359 s on 16 vCPUs (AMD EPYC).", "HSE06 single point with spin, and hyperfine couplings, in VASP (169 atoms): 3,889 s on 32 vCPUs (AMD EPYC)."]}